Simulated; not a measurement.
{"material": "amorphous Al₅₇Zn₃₇Si₆ oxide", "nominal_atomic_percent": {"Al": 24.31, "O": 57.36, "Si": 2.56, "Zn": 15.78}, "how_its_cells_were_made": "The learned potential PET-MAD-S 1.6 cooled 6 melts of about 99 atoms (starting temperature 3100 to 3500 K) at 68 to 76 K/ps, with its pressure corrected to DFT's, to 45% of their starting temperature, and then to 300 K in a few ps. VASP, in r²SCAN+rVV10 without spin, then relaxed each glass's atoms and volume at 0 K. Springs kept the hot anions from pairing. So fast a quench leaves more disorder than a real glass has, and the composition may really crystallise or unmix.", "cell": "Number 6 of 6. One cell's values scatter about the glass's.", "atoms_in_the_cell": {"Al": 24, "O": 56, "Si": 2, "Zn": 16}, "structure": {"method": "A learned potential's quench, last relaxed in r²SCAN+rVV10 by our DFT code.", "cubic_cell_side_angstrom": 10.441, "positions_angstrom": {"Al": [[8.89, 2.9, 2.61], [9.94, 0.17, 9.24], [6.47, 2.85, 9.35], [4.01, 9.66, 6.85], [8.18, 9.49, 6.85], [1.25, 8.94, 0.54], [0.28, 5.73, 6.84], [4.4, 6.58, 8.64], [2.58, 6.31, 1.83], [9.39, 0.48, 4.59], [4.27, 8.31, 3.81], [6.79, 10.07, 9.04], [1.0, 8.75, 7.54], [0.25, 4.42, 1.26], [4.05, 9.43, 9.57], [5.06, 5.0, 0.65], [5.92, 4.58, 6.62], [9.4, 10.11, 1.88], [7.78, 5.63, 2.0], [9.19, 6.89, 10.19], [8.09, 5.27, 4.92], [6.74, 0.78, 1.21], [9.52, 7.91, 5.12], [2.85, 4.38, 7.0]], "O": [[0.64, 0.72, 4.91], [8.49, 9.73, 8.67], [4.49, 0.91, 5.94], [8.61, 6.45, 8.57], [0.84, 9.38, 9.24], [0.01, 1.35, 8.1], [10.08, 4.42, 7.84], [6.77, 1.18, 9.86], [7.74, 4.61, 6.72], [7.73, 8.18, 5.65], [9.97, 8.21, 0.8], [6.38, 9.81, 7.35], [9.94, 8.96, 6.56], [1.65, 5.08, 5.94], [0.81, 9.88, 2.05], [4.07, 0.27, 8.42], [9.14, 1.14, 3.02], [0.72, 7.78, 4.26], [0.24, 3.11, 2.5], [6.26, 5.58, 5.03], [1.03, 5.71, 2.44], [2.21, 9.7, 6.66], [5.14, 0.54, 1.82], [5.71, 9.2, 10.08], [7.8, 3.95, 9.28], [4.29, 4.06, 6.08], [7.66, 9.77, 1.61], [3.39, 6.75, 3.42], [8.39, 6.53, 3.42], [7.33, 2.31, 1.77], [5.05, 6.51, 10.26], [5.93, 2.8, 7.61], [9.55, 6.15, 5.61], [3.45, 4.93, 1.32], [9.17, 9.23, 3.81], [9.8, 0.72, 0.43], [8.04, 3.74, 3.99], [8.9, 4.42, 1.54], [3.05, 9.8, 0.54], [2.21, 7.42, 0.55], [2.32, 2.76, 7.47], [5.6, 6.08, 7.52], [5.06, 3.44, 10.26], [7.76, 6.81, 0.74], [0.98, 7.03, 7.77], [8.18, 0.59, 5.86], [4.47, 3.41, 3.43], [0.05, 5.7, 10.4], [3.1, 5.37, 8.46], [3.82, 8.22, 8.3], [5.69, 8.05, 2.85], [1.3, 3.35, 0.13], [6.1, 5.1, 2.07], [3.31, 9.68, 3.21], [2.75, 1.57, 1.89], [4.54, 8.48, 5.53]], "Si": [[8.5, 4.87, 8.18], [3.59, 0.19, 1.88]], "Zn": [[4.08, 2.02, 7.76], [4.82, 5.32, 3.72], [7.38, 8.58, 3.42], [1.62, 6.06, 4.35], [6.06, 7.36, 6.12], [4.13, 2.36, 4.86], [3.15, 3.09, 0.79], [1.63, 6.19, 9.46], [6.27, 3.19, 3.01], [6.16, 7.88, 0.92], [6.42, 1.17, 6.4], [0.82, 1.58, 1.55], [0.69, 2.98, 8.81], [1.29, 1.09, 6.66], [1.42, 9.66, 3.98], [10.16, 7.24, 2.53]]}}, "density": {"method": "The volume that VASP's r²SCAN+rVV10 gave after the learned potential's quench.", "known_error": "It was 4% from the measured density (root mean square) in 45 oxide glasses and dense films.", "g_per_cm3": 3.86}, "thermal_conductivity": {"method": "Calculated by the harmonic theory of Allen and Feldman, in r²SCAN+rVV10 without spin, by our plane-wave PAW DFT code. That relaxed the cell's atoms again at its volume, to 0.003 eV/Å, and found its force constants by perturbation theory, at 500 eV and Γ. They were interpolated to 4×4×4 wavevectors, with the long-ranged forces of the Born charges. A mode's diffusivity sums its couplings to the others by the heat flux, and we gave that sum's delta function a Gaussian's standard deviation of 1.4 meV, which is four spacings of the lower half of the modes. The modes have Bose–Einstein statistics, and the structure is frozen at every temperature. Anharmonicity, the long free paths of sound waves, any electrons' heat and a film's interfaces are left out.", "known_error": "It usually reads low, and it failed its check on films. For about 55 bulk oxide glasses at room temperature, it gave a median 0.8 of the measured value, and 0.65 to 1.1 for eight in ten. About a quarter of those were measured as diffusivities, which we multiplied by our own heat capacities. For 19 oxide and nitride films the median was 0.8 too, but that range was 0.5 to 1.6, and it predicted the changes between one laboratory's films no better than assuming none. In–Zn and In–Ga–Zn oxides read 0.45 to 0.75, and no oxide of Hf or Zr could be checked. Other temperatures are nearly unchecked, and the cold values can be much lower still, as Si₃N₄'s was at 100 K.", "at_300_k_w_per_m_k": 0.945, "along_x_y_and_z_at_300_k_w_per_m_k": [0.979, 0.881, 0.977], "by_temperature_w_per_m_k": {"100 K": 0.42, "150 K": 0.614, "200 K": 0.759, "250 K": 0.866, "300 K": 0.945, "400 K": 1.05, "500 K": 1.11, "600 K": 1.14}}, "dielectric_response": {"method": "Perturbation theory in r²SCAN+rVV10 by our DFT code, on a shifted 2×2×2 mesh, with the ions' part from the harmonic modes at Γ. One soft mode can dominate that part in a cell.", "known_error": "These weren't themselves checked against measurements. In 356 oxide cells both constants were a median 2% above those of a method in VASP, whose static constant erred by about 25% against measured oxides. That one was 1.6 to 1.8 times too high for five of nine films with much La or Zr, and only 0.4 to 0.6 of the four highest measured constants, those of Nb₂O₅, SrTa₂O₆, LaLuO₃ and a bismuth borate.", "electronic_dielectric_constant": 3.05, "static_dielectric_constant": 9.24, "mean_born_charges_e": {"Al": 2.73, "O": -1.86, "Si": 3.24, "Zn": 2.02}}, "run_times": ["r²SCAN+rVV10 relaxation, perturbation theory with a field and Allen–Feldman sums in our DFT code (98 atoms): 460 s on 16 vCPUs (AMD EPYC)."]}